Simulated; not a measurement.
{"formula": "Li2CoF4", "space_group": "C2/m", "property": "magnetic ground state among collinear orders", "method": {"name": "r²SCAN+U (U = 2.3 eV on Co)", "program": "dft", "known_error": "On oxides and halides with a U in our tests, it told rightly whether a magnet has a net moment or is an antiferromagnet in 158 of 184, missed measured ordered moments by 0.3 μB on average, and gave an order to 10 of 11 that really have none. Its competing phases and elements may have used any of our builds. Put on one zero, their energies agreed within 0.13 meV per atom in nine of ten, but about one magnetic run in fifty ended in another state."}, "notes": ["The moments are spins alone, and a site's is that within a sphere whose radius is about 0.4 of its atom's shortest bond.", "A label such as F3 counts that element's sites, in the structure's order.", "In our tests on five chlorides and bromides, the gap in r²SCAN with a U was up to 1.5 eV too narrow. We have tested no fluoride, whose gap may be several eV too narrow.", "With a U, an order of the d orbitals can distort a crystal far more than it really does."], "caution": "Some of these results are doubtful; see the notes after them.", "values": {"magnetic_order": "antiferromagnetic", "kind_of_order_is_decided_in_this_method": false, "net_moment_μB_per_formula_unit": 0.0, "site_moments_μB": {"Co": [2.62, -2.62], "F3": [0.03, -0.03], "F2": [0.06, -0.06], "F1": [0.06, -0.06]}, "list_of_orders": [{"order": "the ground state's order (spins opposed in none of the Co–Co pairs at 3.03 Å, all at 5.03 Å and all at 5.06 Å)", "energy_meV_per_magnetic_atom": -0.5}, {"order": "spins opposed in none of the Co–Co pairs at 3.03 Å, all at 5.03 Å and none at 5.06 Å", "energy_meV_per_magnetic_atom": -0.3}, {"order": "spins opposed in none of the Co–Co pairs at 3.03 Å, none at 5.03 Å and all at 5.06 Å", "energy_meV_per_magnetic_atom": -0.3}, {"order": "parallel spins", "energy_meV_per_magnetic_atom": 0}, {"order": "spins opposed in all of the Co–Co pairs at 3.03 Å, none at 5.03 Å and none at 5.06 Å", "energy_meV_per_magnetic_atom": 3.1}]}, "structure": {"cell": {"a": 10.061, "b": 6.055, "c": 5.807, "beta": 124.92}, "sites": [["Li", "2a", 0, 0, 0], ["Li", "2c", 0, 0, 0.5], ["Li", "4i", 0.3843, 0, 0.6336], ["Co", "4e", 0.25, 0.25, 0], ["F", "4i", 0.2451, 0, 0.7566], ["F", "4i", 0.2471, 0, 0.2351], ["F", "8j", 0.0078, 0.2335, 0.7581]], "relaxed_in": "r²SCAN+U (U = 2.3 eV on Co)", "starting_structure": "a guess, made by putting other elements into another crystal's structure, and relaxing or resizing it with learned potentials"}, "ground_state": {"method": "r²SCAN+U", "program": "dft", "energy_above_hull_meV_per_atom": 20}, "notes_on_the_results": {"notes": ["By their coarse meshes of k-points, the list's energies can be several meV off.", "The crystal's structure is within 0.1 Å of space group Imma.", "The crystal's relaxation began in space group Imma with 14 atoms in the primitive cell, and didn't keep that symmetry.", "The magnetic order is undecided, since the lowest states are too close to rank with confidence. One of them has a net moment of 3.0 μB per formula unit, and the values are for another. Spins are parallel out to 3.03 Å, and opposed in all of the Co–Co pairs at 5.03 Å and in all at 5.06 Å. The spins form alternating (100) layers, 4.1 Å apart.", "This is the lowest state found from 12 collinear starts. The list's distances and energies, per Co, are from rougher runs with fewer k-points, on the structure relaxed from parallel spins. With the full k-points, and relaxed only where that promised a gain, this state lies 0.5 meV per Co below parallel spins. Relaxing this order promised next to no gain, so its structure is the one to which the parallel start relaxed. The gap depends on the order: in r²SCAN+U and on the same k-points, another state, with a net moment of 3.0 μB per formula unit, has a gap that is 0.07 eV narrower. In the rougher runs, an opposed order at +1.5 meV per Co has a gap in r²SCAN+U that is 0.14 eV wider than parallel spins'. The list leaves out further states, from +1.4 up.", "The electrons with a U may settle in several states, and this is the lowest that a search found in this cell. The orbitals with a U have less symmetry than the starting structure, and the atoms were free to follow."]}}